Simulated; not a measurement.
{"material": "amorphous SiO₂/largely crystalline HfO₂ with an oxide layer of 50% Nd and 50% U, at 3.6×10¹⁴ cations/cm²", "family": "thinner and thicker dipole layers between amorphous silica and largely crystalline hafnia", "design": {"dopant": "U", "codopant": "Nd", "share": 50, "cations": 4}, "added_cations_1e14_per_cm2": {"Nd": 1.81, "U": 1.81}, "method": "Learned potentials made this structure. NEP89 quenched the two films, and PET-MAD relaxed them, and then, with every mass set to 25 u, melted the middle of the stack at 5000 K, held it at 3200 K for 4.5 ps, cooled it to 1400 K in 9 ps and then to 100 K, and relaxed it. r²SCAN in our DFT code at 500 eV (PAW, Γ point, dipole correction) then relaxed it for up to 12 steps, towards 0.12 eV/Å. Atoms tagged 0 stayed where the potentials put them, and those tagged 2 moved as one body. The undoped stacks' and crystalline oxides' values were calculated beforehand in our DFT code, with the same PAW files. A threshold shift is the vacuum step of a blank, which is the same stack with a layer of HfO₂, less this stack's. The learned potential is poor for open 4f shells, so it melted La in place of Nd, and only the DFT relaxation tells the two apart. There Nd is trivalent, with its 4f electrons held in the core, so their levels are left out of the gap. The blank's layer has as many cations as this one. What HSE06 adds to the blank is taken from a blank with eight. No cell was tested for whether bonds still join the silica to the hafnia.", "check_against_measurements": "At this dose the method failed its check. With La, Al and Y, mean shifts from the blank were 0.165 V off, where predicting no shift gives 0.166, though the three came out in the measured order. From the stack with no layer, which wasn't the check's zero, they were 0.05 V off. The measured values were interpolated or scaled from other doses, and the other elements and quantities are unchecked at this one. No measured shift was compared for Nd. No measured shift was compared for U.", "limits": "There is no silicon channel, gate metal or fixed charge, and the layer was put at the interface by hand. The potentials have no explicit long-range electrostatics. PET-MAD's energies favour large dipoles more than r²SCAN's do, so it probably exaggerates differences between layers. The slab's free faces can set its gap. The melt's height is fixed by an assumed volume for each oxide, which the added thickness mostly repeats.", "note": "This is one small glass. Its step scatters from glass to glass by 0.6 to 1.2 V, depending on the layer, so only the mean of many is a prediction. A state's shares are as our DFT code divides it among the atoms, and another division would give other shares.", "caution": "Some of these results are doubtful; see the notes after them.", "zero_of_the_shifts": "The blank only adds HfO₂ to HfO₂, which should shift nothing, yet its vacuum step lies 0.21 ± 0.05 V from that of the stack with no layer, for an unknown cause. So the zero of these shifts is unsure by about that much, and those from the blank were mostly more negative than the measured ones.", "threshold_shift_of_all_cells_V": {"mean": -0.228, "standard_error": 0.063, "cells": 125, "mean_from_the_stack_with_no_layer": -0.016}, "r2SCAN": {"vacuum_step_hafnia_less_silica_eV": -0.76, "slab_gap_eV": 1.643, "highest_filled_state_shares": {"O": 0.95, "Si": 0.0, "Hf": 0.05, "Nd": 0.0, "U": 0.0}, "lowest_empty_state_shares": {"O": 0.09, "Si": 0.0, "Hf": 0.0, "Nd": 0.0, "U": 0.9}, "threshold_shift_V": -1.106, "largest_force_left_eV_per_angstrom": 0.09, "dopants": {"Nd": {"effective_coordination_number": 4.89, "oxygen_bond_angstrom": 2.386, "share_of_its_oxygens_on_Si": 0.36, "share_of_its_oxygens_on_Hf": 0.64}, "U": {"effective_coordination_number": 4.99, "oxygen_bond_angstrom": 2.062, "share_of_its_oxygens_on_Si": 0.45, "share_of_its_oxygens_on_Hf": 0.36}}, "Si_O_Si_bridges": 42, "oxygens_on_one_Si": 12, "O_O_bonds": 0}, "structure_from_the_learned_potentials": {"cell_angstrom": [10.5, 10.5, 28.0], "elements": "O Si O O Si Si O O O O O Si O Si O Si O O Si O O O O Si Si O Si O Si O Si O O O Si Si O O Si O O O Si O Si O Si Si Si O O O Si Si O O O Si O O O O O O O Si O O O O O O O O O Hf Hf O O O O O O O O Hf O O O O O O O Hf O O O O O O Hf Hf O O O O Hf O Hf Hf O O O Hf Hf O O O O Hf O O O Hf O Hf O O O Hf Hf Hf O Hf O Hf O Hf Hf Hf Hf O O Hf Nd Nd O O O O U O O O O U O", "tags": "1000001100100110001011011011110010101011100100010011000011100010000010102122111222221221122212122111122111111221111212211121222222222211112211111111111111111", "positions_angstrom": [[8.528, 9.299, 9.479], [5.124, 1.172, 6.083], [5.323, 3.706, 8.421], [8.865, 1.651, 5.786], [7.66, 2.62, 6.305], [10.136, 1.412, 6.756], [5.93, 8.823, 12.314], [4.146, 0.337, 10.185], [8.237, 4.099, 6.053], [4.528, 6.225, 8.427], [10.093, 9.367, 11.549], [8.641, 9.618, 7.913], [7.549, 8.554, 5.062], [3.238, 8.454, 15.254], [1.536, 3.766, 11.91], [0.167, 6.698, 8.447], [8.772, 8.165, 7.211], [3.753, 8.69, 8.888], [3.027, 10.081, 9.306], [9.89, 0.076, 7.635], [1.785, 2.493, 9.607], [5.271, 0.983, 12.659], [0.75, 8.021, 7.651], [9.236, 8.344, 10.584], [0.458, 0.134, 10.994], [2.434, 0.303, 7.947], [6.445, 7.616, 11.359], [8.089, 7.605, 11.416], [2.6, 3.387, 10.721], [3.29, 4.533, 9.848], [5.025, 7.752, 8.472], [9.002, 6.321, 5.243], [6.088, 1.912, 10.195], [10.246, 2.674, 7.785], [0.357, 2.918, 15.688], [6.013, 2.256, 8.618], [1.893, 2.35, 15.671], [3.163, 4.462, 7.024], [0.174, 2.388, 9.315], [4.252, 4.514, 14.067], [6.684, 8.488, 15.324], [3.552, 1.296, 5.703], [1.809, 5.321, 6.722], [1.652, 8.899, 15.28], [9.44, 5.14, 6.271], [1.423, 5.681, 8.275], [2.34, 0.419, 6.337], [0.091, 2.976, 11.892], [8.935, 7.883, 5.603], [7.305, 10.165, 7.189], [1.812, 9.966, 10.397], [0.516, 1.354, 12.116], [4.047, 4.688, 8.416], [1.264, 8.144, 6.102], [5.156, 1.198, 7.721], [0.493, 4.634, 6.001], [6.035, 7.803, 9.771], [4.863, 1.395, 11.156], [9.984, 3.344, 10.407], [9.471, 5.82, 7.749], [0.996, 1.225, 5.932], [10.416, 8.448, 5.198], [5.943, 6.274, 12.126], [2.024, 6.709, 5.855], [6.22, 2.295, 5.593], [6.49, 9.203, 6.14], [7.465, 2.416, 7.909], [5.609, 8.139, 6.996], [10.216, 7.228, 9.901], [2.268, 9.375, 5.815], [10.224, 0.912, 9.795], [5.518, 10.246, 5.406], [4.46, 5.091, 22.888], [3.176, 5.131, 18.506], [6.945, 10.34, 21.121], [8.42, 3.34, 22.508], [9.571, 6.795, 18.716], [8.316, 1.647, 18.758], [8.169, 10.227, 16.983], [1.695, 3.337, 21.122], [4.462, 8.589, 22.885], [6.942, 3.341, 21.125], [9.667, 3.349, 20.92], [4.463, 1.59, 22.885], [9.833, 1.788, 15.101], [5.83, 5.091, 21.415], [4.42, 10.342, 20.928], [8.294, 8.593, 18.98], [6.26, 1.279, 15.359], [1.695, 6.837, 21.124], [2.02, 1.585, 22.935], [9.715, 1.592, 22.874], [0.342, 1.513, 19.314], [0.581, 5.087, 21.407], [3.9, 7.351, 14.274], [7.274, 8.591, 22.936], [2.019, 5.085, 22.937], [0.256, 3.059, 17.312], [6.876, 5.311, 15.205], [5.612, 1.564, 19.218], [1.61, 1.466, 17.714], [0.584, 8.586, 21.405], [4.416, 6.842, 20.93], [5.669, 5.094, 19.239], [2.827, 10.414, 17.386], [5.59, 6.784, 17.27], [6.73, 1.518, 17.414], [0.286, 10.355, 17.271], [6.876, 8.503, 17.486], [0.585, 1.586, 21.404], [7.275, 1.589, 22.935], [8.104, 6.822, 17.212], [5.37, 3.271, 17.14], [9.367, 10.31, 18.794], [4.29, 3.549, 18.84], [2.02, 8.588, 22.936], [4.159, 9.799, 14.847], [6.944, 6.84, 21.126], [1.697, 10.338, 21.119], [5.352, 6.057, 14.01], [3.003, 8.525, 19.126], [3.769, 2.568, 11.484], [9.713, 5.092, 22.881], [9.504, 3.42, 18.874], [9.715, 8.589, 22.876], [8.421, 6.838, 22.509], [4.415, 3.345, 20.93], [9.667, 6.841, 20.92], [7.273, 5.09, 22.938], [3.165, 3.336, 22.514], [8.421, 10.338, 22.506], [5.832, 1.589, 21.414], [9.67, 10.341, 20.92], [3.167, 10.336, 22.511], [0.306, 8.677, 19.297], [6.855, 5.188, 17.36], [3.091, 1.904, 18.892], [4.159, 6.868, 18.704], [3.167, 6.836, 22.514], [5.833, 8.59, 21.413], [4.252, 10.284, 18.83], [8.267, 4.957, 18.801], [0.212, 5.07, 19.324], [1.585, 8.636, 17.587], [9.816, 9.925, 15.108], [4.306, 2.472, 14.59], [9.43, 3.447, 12.854], [7.926, 3.326, 16.697], [6.742, 3.204, 13.611], [5.63, 10.261, 17.383], [8.242, 3.595, 14.585], [3.319, 7.796, 16.776], [8.012, 10.283, 13.695], [0.32, 7.16, 17.247], [10.123, 4.28, 15.173], [6.134, 9.981, 14.1], [5.57, 8.56, 19.224]]}, "structure_after_r2SCAN": {"cell_angstrom": [10.5, 10.5, 28.0], "elements": "O Si O O Si Si O O O O O Si O Si O Si O O Si O O O O Si Si O Si O Si O Si O O O Si Si O O Si O O O Si O Si O Si Si Si O O O Si Si O O O Si O O O O O O O Si O O O O O O O O O Hf Hf O O O O O O O O Hf O O O O O O O Hf O O O O O O Hf Hf O O O O Hf O Hf Hf O O O Hf Hf O O O O Hf O O O Hf O Hf O O O Hf Hf Hf O Hf O Hf O Hf Hf Hf Hf O O Hf Nd Nd O O O O U O O O O U O", "tags": "1000001100100110001011011011110010101011100100010011000011100010000010102122111222221221122212122111122111111221111212211121222222222211112211111111111111111", "positions_angstrom": [[8.552, 9.32, 9.481], [5.124, 1.172, 6.083], [5.323, 3.706, 8.421], [8.865, 1.651, 5.786], [7.66, 2.62, 6.305], [10.136, 1.412, 6.756], [5.972, 9.043, 12.102], [4.097, 0.393, 10.195], [8.237, 4.099, 6.053], [4.528, 6.225, 8.427], [10.112, 9.376, 11.554], [8.641, 9.618, 7.913], [7.549, 8.554, 5.062], [3.248, 8.617, 14.86], [1.505, 3.77, 11.907], [0.167, 6.698, 8.447], [8.772, 8.165, 7.211], [3.753, 8.69, 8.888], [3.031, 10.078, 9.299], [9.89, 0.076, 7.635], [1.835, 2.491, 9.591], [5.288, 1.107, 12.635], [0.75, 8.021, 7.651], [9.251, 8.357, 10.584], [0.488, 0.122, 10.964], [2.434, 0.303, 7.947], [6.46, 7.706, 11.315], [8.101, 7.63, 11.41], [2.586, 3.427, 10.718], [3.27, 4.572, 9.842], [5.025, 7.752, 8.472], [9.002, 6.321, 5.243], [6.098, 1.914, 10.187], [10.246, 2.674, 7.785], [0.445, 3.048, 15.328], [6.013, 2.256, 8.618], [2.008, 2.502, 15.285], [3.163, 4.462, 7.024], [0.227, 2.391, 9.288], [4.359, 4.843, 14.285], [6.556, 8.309, 14.921], [3.552, 1.296, 5.703], [1.809, 5.321, 6.722], [1.682, 9.088, 14.884], [9.44, 5.14, 6.271], [1.423, 5.681, 8.275], [2.34, 0.419, 6.337], [0.081, 2.939, 11.826], [8.935, 7.883, 5.603], [7.305, 10.165, 7.189], [1.805, 9.912, 10.36], [0.583, 1.334, 12.082], [4.047, 4.688, 8.416], [1.264, 8.144, 6.102], [5.156, 1.198, 7.721], [0.493, 4.634, 6.001], [6.074, 7.812, 9.722], [4.849, 1.454, 11.13], [10.054, 3.389, 10.334], [9.471, 5.82, 7.749], [0.996, 1.225, 5.932], [10.416, 8.448, 5.198], [5.95, 6.438, 12.171], [2.024, 6.709, 5.855], [6.22, 2.295, 5.593], [6.49, 9.203, 6.14], [7.465, 2.416, 7.909], [5.609, 8.139, 6.996], [10.222, 7.239, 9.897], [2.268, 9.375, 5.815], [10.255, 0.926, 9.783], [5.518, 10.246, 5.406], [4.575, 5.132, 22.493], [3.258, 5.182, 18.134], [7.06, 10.381, 20.726], [8.535, 3.382, 22.113], [9.69, 6.841, 18.351], [8.428, 1.624, 18.432], [8.254, 10.192, 16.557], [1.81, 3.378, 20.727], [4.577, 8.63, 22.49], [7.057, 3.383, 20.73], [9.782, 3.39, 20.525], [4.578, 1.631, 22.49], [9.959, 1.81, 14.879], [5.945, 5.132, 21.02], [4.535, 10.384, 20.533], [8.374, 8.652, 18.631], [6.626, 1.612, 15.014], [1.81, 6.878, 20.729], [2.135, 1.626, 22.54], [9.83, 1.634, 22.479], [0.453, 1.564, 18.912], [0.696, 5.129, 21.012], [3.893, 7.607, 13.807], [7.389, 8.633, 22.541], [2.134, 5.126, 22.542], [0.388, 3.172, 16.953], [7.104, 5.265, 14.978], [5.704, 1.583, 18.838], [1.688, 1.534, 17.313], [0.699, 8.628, 21.01], [4.531, 6.884, 20.535], [5.754, 5.136, 18.849], [2.908, 10.466, 17.024], [5.636, 6.767, 16.803], [6.864, 1.564, 17.112], [0.378, 10.404, 16.902], [6.973, 8.532, 17.128], [0.7, 1.628, 21.009], [7.39, 1.631, 22.54], [8.171, 6.873, 16.902], [5.42, 3.26, 16.758], [9.474, 10.333, 18.434], [4.352, 3.598, 18.463], [2.135, 8.63, 22.541], [4.211, 9.992, 14.599], [7.059, 6.881, 20.731], [1.812, 10.379, 20.724], [5.455, 6.39, 14.09], [3.104, 8.553, 18.727], [3.78, 2.645, 11.484], [9.828, 5.134, 22.486], [9.589, 3.482, 18.479], [9.83, 8.63, 22.481], [8.536, 6.88, 22.114], [4.53, 3.387, 20.535], [9.782, 6.882, 20.525], [7.388, 5.131, 22.543], [3.28, 3.377, 22.119], [8.536, 10.38, 22.111], [5.947, 1.631, 21.019], [9.786, 10.382, 20.525], [3.282, 10.378, 22.116], [0.412, 8.713, 18.912], [6.988, 5.224, 17.097], [3.182, 1.96, 18.477], [4.241, 6.901, 18.307], [3.282, 6.878, 22.119], [5.948, 8.632, 21.018], [4.351, 10.328, 18.421], [8.374, 5.052, 18.546], [0.322, 5.117, 18.911], [1.659, 8.692, 17.217], [9.972, 10.046, 14.776], [4.427, 2.738, 14.455], [9.26, 3.19, 12.651], [8.074, 3.374, 16.58], [6.653, 3.456, 13.229], [5.722, 10.328, 16.913], [8.107, 3.475, 14.363], [3.368, 7.876, 16.335], [8.015, 10.254, 13.5], [0.377, 7.25, 16.828], [10.097, 4.308, 14.777], [6.171, 10.08, 13.941], [5.667, 8.596, 18.785]]}, "notes_on_the_results": {"known_limit": "Where our DFT code holds a lanthanide's 4f shell in the core, it uses pslibrary's PAW files with an added f projector. That projector was set by agreement with VASP, so a repeat in VASP isn't wholly independent. "}, "run_times": ["melt and quench of 2 cells with the learned potential PET-MAD, 64 runs (157 atoms): 1,991 to 5,179 s each on 4 vCPUs (AMD EPYC, Intel Xeon).", "r²SCAN relaxation in our DFT code, 126 runs (157 atoms): 367 to 2,082 s each on 16 vCPUs (AMD EPYC, Intel Xeon).", "HSE06 single point in our DFT code, 4 runs (157 atoms): 545 to 947 s each on 16 vCPUs (AMD EPYC)."]}